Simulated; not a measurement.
{"formula": "CuInS2", "space_group": "Pnma", "property": "band gap", "method": {"name": "HSE06, without phonons or spin–orbit coupling, but for the values that name the coupling", "program": "dft", "known_error": "In our tests on 80 compounds of Cu or Ag, HSE06 missed the measured gap by 0.35 eV on average, and was usually too narrow."}, "values": {"band_gap_eV": 1.29, "gap_type": "direct", "valence_top_at": "Γ", "conduction_bottom_at": "Γ", "least_direct_gap_eV": 1.29, "band_gap_with_spin_orbit_eV": 1.28}, "measured": ["Measured on CuInS2 (chalcopyrite, I-42d): band gap 1.53 eV (300 K).", "Measured on CuInS2 (I-42d): band gap 1.5 eV (optical absorption and thermoreflectance).", "Measured on CuInS2 (I-42d): band gap 1.57 eV.", "Measured on CuInS2 (chalcopyrite): band gap 1.5 eV (direct, rounded value).", "Measured on CuInS2 (chalcopyrite, I-42d): band gap 1.53 eV."], "structure": {"cell": {"a": 12.884, "b": 3.835, "c": 6.325}, "sites": [["Cu", "4c", 0.0583, 0.25, 0.0708], ["In", "4c", 0.3599, 0.25, 0.0218], ["S", "4c", 0.0353, 0.25, 0.7269], ["S", "4c", 0.2008, 0.25, 0.2727]], "relaxed_in": "r²SCAN", "starting_structure": "a calculated one from the Open Quantum Materials Database"}, "ground_state": {"method": "r²SCAN", "program": "dft", "energy_above_hull_meV_per_atom": 66, "band_gap_eV": 0.69, "magnetic_order": "none"}, "notes_on_the_results": {"notes": ["The gap with spin–orbit coupling is HSE06's, less the 0.01 eV that the coupling takes from the gap in r²SCAN on this structure.", "The remaining notes are on the crystal's structure and ground state.", "The crystal lies 66 meV per atom above another structure of this formula, a measured one (COD 9009929) in space group I-42d."]}, "run_times": {"this_property": ["HSE06 single point with band energies (16 atoms, 64 k-points, bands at 4 k-points): 47 s on 16 vCPUs (AMD EPYC).", "r²SCAN+SOC single point with band energies (16 atoms, 60 k-points, with a search for the band edges over many further k-points): 13 s on 16 vCPUs (AMD EPYC).", "Together these used 16 vCPU-minutes.", "Of these, the runs added for a study of the band edges with spin–orbit coupling (methods run: r²SCAN+SOC) used 3.5 vCPU-minutes.", "A calculation may also rest on runs that weren't added for it."]}}